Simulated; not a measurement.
{"formula": "HgTe", "space_group": "F-43m", "property": "a first look at the mean thermal expansion and, from orthorhombic up, each axis's", "method": {"name": "quasi-harmonic phonons in a learned potential, starting from the crystal as relaxed in r²SCAN+rVV10", "program": "the learned potential PET-OMAD", "settings": {"potential": "PET-OMAD"}, "run_in": "PET-OMAD", "in_general": "The potential, not DFT, relaxes the crystal, whose phonons are calculated with it pulled and pushed. Grüneisen's relation gives the expansion, at the volume of 0 K. A potential's phonons can change erratically with strain. Which axis expands most is often wrong. The potential gives the forces and stresses. Our own scripts relax the crystal and take its compliance and force constants by finite differences, phonopy interpolates those, and the scripts sum over the modes."}, "structure": {"cell": {"a": 6.526}, "sites": [["Hg", "4a", 0, 0, 0], ["Te", "4c", 0.25, 0.25, 0.25]], "relaxed_in": "r²SCAN+rVV10", "starting_structure": "a measured one from the Crystallography Open Database"}, "values": {"mean_linear_thermal_expansion_at_300_K_by_a_learned_potential_in_10⁻⁶/K": null, "mean_linear_thermal_expansion_from_300_to_1000_K_by_a_learned_potential_in_10⁻⁶/K": null, "mean_Grüneisen_parameter_at_300_K_by_a_learned_potential": null, "thermal_pressure_coefficient_at_300_K_by_a_learned_potential_in_MPa/K": null, "Reuss_bulk_modulus_at_300_K_by_a_learned_potential_in_GPa": null, "heat_capacity_at_constant_pressure_at_300_K_by_a_learned_potential_in_J/(K·mol_of_atoms)": null, "thermal_expansion_along_a_at_300_K_by_a_learned_potential_in_10⁻⁶/K": null, "thermal_expansion_along_b_at_300_K_by_a_learned_potential_in_10⁻⁶/K": null, "thermal_expansion_along_c_at_300_K_by_a_learned_potential_in_10⁻⁶/K": null}, "notes_on_the_results": {"notes": ["Thermal expansion, quasi-harmonic to first order, in the learned potential PET-OMAD, which learned PBEsol. The potential itself relaxed the crystal, to 34.68 Å³ per atom, and every value here is for that structure, which DFT didn't relax. The expansion isn't settled, since some modes change so steeply with strain that the approximation fails by 300 K, as it does near a soft mode or in a very anharmonic crystal. Taken at face value it gives a mean linear coefficient of −25.2 × 10⁻⁶/K. The numbers that follow may be far off, and aren't counted as results. The phonons are on a dense mesh, with the crystal pulled and pushed a little. It leaves out electrons, spins, defects, melting and other changes of phase, and any anharmonicity beyond the modes' shift with strain.", "At 300 K the mean linear coefficient is −25.2 × 10⁻⁶/K. The mean coefficient is −27.4 at 100 K, −25.6 at 200 K, −25.1 at 400 K and −25.0 at 500 K. By 700 K its mean length has changed by over 1.7%, beyond which this first-order theory isn't trusted. At face value, and if the crystal stays solid, it gives an average of −25.0 from 300 to 1000 K, which isn't counted as a result. The modes and the stiffness are kept as at 0 K, so a real crystal's coefficient usually rises further when hot.", "At 300 K the coefficient is the mean Grüneisen parameter, −2.65, times the heat capacity, 1.17 J/(K cm³), over three times the bulk modulus, 41.0 GPa by Reuss's bound, all at the volume that zero-point motion gives at 0 K. The first two multiply to the thermal pressure coefficient, by which the pressure rises at fixed volume: −3.10 MPa/K.", "The lowest third of the modes, at 18 cm⁻¹ on average and with 74% of their kinetic energy on Hg, have a Grüneisen parameter of −11.49, and add −37.1 × 10⁻⁶/K to the mean coefficient. For the middle third (95 cm⁻¹, 53% on Hg) those are 1.67 and 5.3, and for the highest (130 cm⁻¹, 78% on Te) 2.11 and 6.6.", "Modes with a negative Grüneisen parameter, which stiffen as the crystal swells, take 37.1 × 10⁻⁶/K from the mean coefficient, which is more than the rest adds. They lie at 13 cm⁻¹ on average, with 75% of their kinetic energy on Hg.", "Zero-point motion changes the static crystal's volume by +0.20%, and warming to 300 K by a further −2.39%. That takes the bulk modulus from the static crystal's 41.4 GPa to 45.7. The heat capacity at 300 K is 24.5 J/(K·mol of atoms) at constant volume, and 26.0 at constant pressure."]}, "run_times": {"this_calculation": ["The learned potential PET-OMAD, relaxation (2 atoms): 10 s on 4 vCPUs (AMD EPYC).", "The learned potential PET-OMAD, relaxation, and quasi-harmonic phonons in supercells (2-atom unit cell): 25 s on 4 vCPUs (AMD EPYC).", "Together these used 2.3 vCPU-minutes."]}}